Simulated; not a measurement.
{"formula": "Na4CoRh3O8", "space_group": "R-3m", "property": "spin–orbit splittings at the band edges", "method": {"name": "r²SCAN with spin–orbit coupling", "program": "dft", "known_error": "In our tests on 11 semiconductors with no atom heavier than tellurium, r²SCAN's split-off energies were typically 5% under the measured ones (in Carrier and Wei, arXiv:cond-mat/0403409), while its gaps are usually too narrow, and its spin splittings have had only one test against measurement (Sakano et al., arXiv:1205.3005)."}, "notes": ["The bands, and so the gap, were made self-consistent with spin–orbit coupling, with no atom moved.", "The crystal has an inversion, which with time reversal keeps every level twofold, so no band's spins are split.", "Coordinates of k are in the reciprocal axes of the conventional cell.", "The remaining notes are on the crystal's structure and ground state.", "In a compound of low-spin Fe, Co or Ni without moments, the gap in r²SCAN+U can be too wide as well as too narrow."], "structure": {"cell": {"a": 6.115, "c": 15.408}, "sites": [["Na", "3a", 0, 0, 0], ["Na", "9e", 0.5, 0, 0], ["Co", "3b", 0, 0, 0.5], ["Rh", "9d", 0.5, 0, 0.5], ["O", "6c", 0, 0, 0.2345], ["O", "18h", 0.1741, 0.8259, 0.1011]], "relaxed_in": "r²SCAN+U (U = 2.3 eV on Co)", "starting_structure": "a calculated one from the Alexandria database"}, "values": {"r²SCAN_gap_without_the_coupling_eV": 1.5, "r²SCAN_gap_with_the_coupling_eV": 1.49, "valence_top_at": "zone-boundary point k = (0, 0.5, 1)", "conduction_bottom_at": "zone-boundary point k = (0, 0.5, 1)", "valence_spin_splitting_meV": 0, "valence_spin_splitting_coefficient_α_eV_Å": 0, "conduction_spin_splitting_meV": 0, "conduction_spin_splitting_coefficient_α_eV_Å": 0}, "ground_state": {"method": "r²SCAN+U", "program": "dft", "energy_above_hull_meV_per_atom": 7, "magnetic_order": "none"}, "notes_on_the_results": {"notes": ["Without the coupling, neither edge is a threefold level that lies clear of the other bands, so no split-off energy is given."]}, "run_times": {"this_property": ["r²SCAN single point, 2 runs (16 atoms): 7 s (4×4×4 k-mesh) and 12 s (6×6×6 k-mesh) on 4 vCPUs (Intel Xeon).", "r²SCAN single point with band energies, 3 runs (16 atoms, 4×4×4 k-mesh): from 9 s (bands at 22 k-points) to 13 s (bands at 60 k-points) on 4 vCPUs (Intel Xeon), summing to 32 s.", "r²SCAN+SOC single point with band energies (16 atoms, 4×4×4 k-mesh, with a search for the band edges over many further k-points): 11 s on 16 vCPUs (Intel Xeon).", "Together these used 6.3 vCPU-minutes."]}}